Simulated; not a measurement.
{"fragment": "SiHCl2", "formula": "SiHCl2", "covered_by": "Ru*, 16 in the cell, or 16.5 a nm²", "face": "CsCl-type RuSi(110)", "about": "Part of a network of reactions for the thermal atomic layer deposition of RuSi on itself. The slab was cut from the crystal at rev-vdW-DF2's lattice (a = 2.931 Å), and is 6.3 Å thick, with its lowest 50% of atoms held and Ru and Si outermost. In rev-vdW-DF2 it had the lowest surface energy of 8 endings of 5 low-index faces that aren't polar, each in its smallest cell, at chemical potentials midway between those of the film's equilibria with its two neighbouring solids. In rev-vdW-DF2's tests of this slab with Cl, CO and an adatom, a finer k-mesh than the energies' moved an energy of adsorption by up to 0.03 eV (1.5%), a wider cell (where the site was the same) by 0.02 eV (1.1%), and more held layers by 0.04 eV (2.2%), where the percentages are of those energies' mean size. The film is taken to be this form of the crystal, though it may grow in another, or be amorphous.", "method": "Plane-wave PAW DFT in our DFT code. rev-vdW-DF2 made the structures and vibrations, from starts that learned potentials proposed, and r²SCAN+rVV10, optB88-vdW and RPBE are single points on those structures. optB88-vdW is close kin to rev-vdW-DF2, so their agreement shows little. RPBE has no dispersion, so it binds large fragments too weakly, to the slab and to each other. A star marks what is adsorbed. Energies are electronic, with no zero-point energy unless they say so. PET-MAD ran with D3 dispersion. The slab is Ru32Si32, with its lowest 32 atoms held, in a cell of 0.97 nm² by 25 Å, with a dipole correction. Its k-mesh is 2×2 shifted for structures and 3×3 for energies, which are extrapolated from a Gaussian smearing of 0.2 eV. Each energy had a search for lower electronic states. rev-vdW-DF2's also tested for a magnet, and the other methods have spin only where it found one. But r²SCAN+rVV10, which favours magnets, was tried with spin on this layer in any case. In a bond or a structure the slab's atoms are marked (s) and the layer's (l), and z is from the slab's highest atom under the layer alone. Atoms count as bonded within 1.22 times the sum of their covalent radii plus 0.1 Å, and hollows of different stacking aren't told apart. Wavenumbers are with the slab held still, so by the reduced mass the stretch of a bond to one of its atoms is too low, by up to about half where that atom is much the lighter. The layer is held still too, so the stretch of a heavy atom's bond to one of its light atoms can be several times too low. The layer serves as the surface. Its atoms stay near their places in the lowest arrangement found in which all touch the slab, and none of the slab's moves by over about 1.8 Å. Each energy is taken against that layer alone. Whatever the equation names is added to the whole layer. Whether such a layer would form, or last at a process's temperature, isn't tested here.", "the_layer_alone_in_rev-vdW-DF2": {"copies_by_their_bonds": {"Ru to 2 Ru and 2 Si": 8, "Ru to 2 Ru": 8}, "contacts_of_bonding_length_between_copies": {"Ru–Ru": 44}}, "known_errors": ["Against 9 binding energies of H, O and small molecules on Ru, Rh and Ir, derived from measurements, the mean absolute error was 0.33 eV (29% of the mean size) in rev-vdW-DF2, 0.49 (43%) in r²SCAN+rVV10, 0.33 (29%) in optB88-vdW and 0.29 (25%) in RPBE. In rev-vdW-DF2, all of them were too strong. RPBE's error is mostly that of NH₃ and two alkanes, which it binds too weakly or not at all. In rev-vdW-DF2, 7 differences between them of over 0.2 eV (0.61 on average) were 25% off, and 100% had the right sign. So rev-vdW-DF2 missed our pass mark (0.2 eV and 25%, with differences under 50% off and 85% right in sign). Trends between faces are barely tested. No measured case had a halogen, a precursor or a large ligand, or was on Mo or a compound.", "That check is of clean faces. Among spectators only two values were checked, water's binding among O on Ru and CO's barrier to burning among O on Rh (with 0.44 of a layer, against the measured 0.5), and the mean absolute error was 0.18 eV (20% of the mean size) in rev-vdW-DF2, 0.33 (37%) in r²SCAN+rVV10, 0.18 (21%) in optB88-vdW and 0.27 (30%) in RPBE. These are too few for a pass.", "A lower arrangement may exist. A fragment that is no step's reactant has seldom had such a start.", "Of 161 random states and tops on covered faces, a search twice as long from another seed found one lower by over 0.1 eV for 29 (18%), by 1.12 eV at most, and only a higher one for 25. It found one for 1 of the 2 that had none.", "In 14 random cases with no spin in the narrower cells, VASP's r²SCAN+rVV10 gave the saddles' heights over their two ends within 0.008 eV of this program's on average (1.0% of their mean size), and 0.04 eV at worst."], "search": "The learned potential PET-MAD relaxed 112 starts, and then 64 changes to the lowest. Another learned potential relaxed the lowest again, with more starts. DFT relaxed 5 of the proposed structures.", "reaction": "2 HCl(g) + SiH4(g) → SiHCl2* + 2.5 H2(g)", "its_energy_eV": {"covered": {"rev-vdW-DF2": -3.77, "r²SCAN+rVV10": -4.29, "optB88-vdW": -3.77, "RPBE": -2.55, "range": "1.74 eV, 48% of their mean size (0.52 eV without RPBE)", "signs": "agree"}, "clean": {"rev-vdW-DF2": -3.1, "r²SCAN+rVV10": -3.28, "optB88-vdW": -3.05, "RPBE": -2.16}}, "rise_from_the_clean_face_eV": {"rev-vdW-DF2": -0.67, "r²SCAN+rVV10": -1.01, "optB88-vdW": -0.71, "RPBE": -0.39, "range": "0.62 eV, 89% of their mean size (0.34 eV without RPBE)", "signs": "agree"}, "in_rev-vdW-DF2": {"bonded": "Cl to 1 Ru (×2); Si to 2 Ru", "bonded_on_the_clean_face": "Si to 2 Ru; H to 1 Ru", "bonds_to_the_slab_Å": {"Cl1–Ru(l)": [2.42], "Si2–Ru(l)": [2.25, 3.02], "Cl4–Ru(l)": [2.44]}, "own_bonds_Å": {"Cl1–Si2": 2.23, "Si2–H3": 1.49, "Si2–Cl4": 2.3}, "bader_charge_e": 0.02, "bader_charges_e": {"Cl1": -0.61, "Si2": 1.83, "H3": -0.6, "Cl4": -0.6}, "work_function_eV": {"the_layer_alone": 5.37, "with_it": 5.01}, "wavenumbers_cm-1": "47 66 90 126 176 188 246 317 365 660 690 2121", "structure_Å": "Cl1 0.00 0.00 4.81; Si2 1.57 1.52 4.34; H3 1.70 2.16 5.68; Cl4 3.46 0.24 4.66; Ru(l) -0.45 0.11 2.44; Ru(l) 1.10 2.29 2.28; Ru(l) 2.13 -0.09 1.85; Ru(l) 4.73 0.28 2.57"}, "doubts": ["Some of these results are doubtful; see the notes after them."], "notes_on_the_results": {"doubts": ["SiHCl2* moves distant atoms of the slab or the layer by up to 0.45 Å, so its energy may include a change of the face itself.", "SiHCl2* had the program's warning on its electronic state: changed order.", "In rev-vdW-DF2 4 of 5 starts of SiHCl2* didn't stay as they were. The lowest of those became SiH* + 2 Cl*, 1.96 eV below the given state, which may be short-lived.", "The layer alone has a moment in r²SCAN+rVV10 that differs from rev-vdW-DF2's by over 2 μB, so that energy may include the slab's own magnetism.", "The layer alone had the program's warning on its electronic state: lower energy magnetic state, saddle point, unconfirmed state."]}, "run_times": ["a search for a fragment's layers with the learned potential PET-MAD (84 atoms): 1,444 s on 16 vCPUs (AMD EPYC).", "anneals by molecular dynamics, and relaxations with a learned potential, and not DFT (80 atoms): 125 s on one shared H100.", "relaxations with a learned potential, and not DFT, 2 runs (80 to 84 atoms): 1 to 22 s each on one shared H100.", "rev-vdW-DF2 relaxation of a slab in our DFT code, 10 runs (80 to 84 atoms): 94 to 817 s each on 16 vCPUs (AMD EPYC, Intel Xeon).", "rev-vdW-DF2 single point on a slab in our DFT code, with a search for lower electronic states, 4 runs (80 to 84 atoms): 61 to 616 s each on 16 vCPUs (AMD EPYC, Intel Xeon).", "a search for a fragment's poses with the learned potential PET-MAD (84 atoms): 496 s on 16 vCPUs (AMD EPYC).", "r²SCAN+rVV10 single point on a slab in our DFT code, with a search for lower electronic states, 4 runs (80 to 84 atoms): 137 to 5,120 s each on 16 vCPUs (AMD EPYC, Intel Xeon).", "optB88-vdW single point on a slab in our DFT code, with a search for lower electronic states, 2 runs (80 to 84 atoms): 38 to 104 s each on 16 vCPUs (AMD EPYC, Intel Xeon).", "RPBE single point on a slab in our DFT code, with a search for lower electronic states, 2 runs (80 to 84 atoms): 28 to 57 s each on 16 vCPUs (AMD EPYC, Intel Xeon).", "rev-vdW-DF2 force constants of an adsorbate by finite differences in our DFT code (84 atoms): 276 s on 16 vCPUs (AMD EPYC)."]}